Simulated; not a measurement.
{"formula": "Cs2CdBr3Cl", "space_group": "Immm", "property": "orbital make-up of the electronic states", "method": {"name": "r²SCAN+rVV10, with Löwdin's projections of the states", "program": "our DFT code", "known_error": "In our tests on 61 crystals, our DFT code and VASP agreed within 0.05 eV on a centre and 1 point on a share nine times in ten, but another choice of orbitals often changes a share by 10 to 60% of itself, and typically moves a centre by 0.1 eV, or by 0.3 for an early metal's d and 0.7 for a metal's p."}, "notes": ["Our DFT code projects the states on free atoms' orbitals, made orthogonal by Löwdin's method, and our own script averages over energy, so counts and shares are approximate.", "A shell's centre is the mean energy of the middle 80% of its filled states, over all its element's atoms, and its marks are the means around their 10% and 90% points. Its count includes its share of the bonds, so a formally empty shell has one too.", "In our tests against measurement (in arXiv:1505.05245 and arXiv:2007.11150), r²SCAN put the d states of Zn and Cd 1.6 to 3.2 eV too high.", "Energies are from the valence-band top, and states are counted down to −17 eV. A shell may have gaps between its marks, so its centre is a mean and needn't be a level. Weight in a distant band can pull a mark far out, and the centre too.", "The shares of the highest filled and the lowest empty state are means over any states that are degenerate with them. Those within 0.3 eV can differ, since a flatter band nearby can outweigh that state.", "The empty d shell of Cs isn't projected on, so the other atoms' shares take in part of that weight.", "These states are calculated without spin–orbit coupling, which would split Br 4p and Cs 5p.", "The remaining notes are on the crystal's structure and ground state.", "The gap of a halide in r²SCAN+rVV10 is typically 25 to 35% too narrow, by our tests."], "caution": "Some of these results are doubtful; see the notes after them.", "structure": {"cell": {"a": 5.298, "b": 5.478, "c": 17.569}, "sites": [["Cs", "4i", 0, 0, 0.3604], ["Cd", "2a", 0, 0, 0], ["Br", "2d", 0.5, 0, 0.5], ["Br", "4i", 0, 0, 0.1564], ["Cl", "2b", 0, 0.5, 0.5]], "relaxed_in": "r²SCAN+rVV10", "starting_structure": "a calculated one from the Alexandria database"}, "values": {"filled_shells": {"Cs 5p": {"electrons_per_atom": 6.0, "centre_eV": -6.36, "lower_mark_eV": -6.5, "upper_mark_eV": -6.3}, "Cd 4d": {"electrons_per_atom": 10.0, "centre_eV": -6.9, "lower_mark_eV": -7.1, "upper_mark_eV": -6.6}, "Br 4p": {"electrons_per_atom": 5.7, "centre_eV": -0.82, "lower_mark_eV": -2.5, "upper_mark_eV": -0.2}, "Cl 3p": {"electrons_per_atom": 5.7, "centre_eV": -1.47, "lower_mark_eV": -3.4, "upper_mark_eV": -0.4}}, "shares_within_0.3_eV_of_the_valence_band_top_percent": {"Br 4p": 86, "Cl 3p": 10, "Cd 4d": 2, "the rest": 2}, "shares_within_0.3_eV_of_the_conduction_band_bottom_percent": {"Br 4p": 21, "Cl 3p": 1, "the rest": 78}, "shares_of_the_highest_filled_state_percent": {"Br 4p": 89, "Cd 4d": 6, "Cl 3p": 3, "the rest": 2}, "shares_of_the_lowest_empty_state_percent": {"Br 4p": 19, "the rest": 81}}, "ground_state": {"method": "r²SCAN+rVV10", "program": "our DFT code", "energy_above_hull_meV_per_atom": 6, "magnetic_order": "none"}, "notes_on_the_results": {"notes": ["The highest energy at which Cs 5p holds most of the states is −6.25 eV, and the next band begins 1.95 eV above that.", "The rest of the states lies in shells that aren't named, such as most elements' outer s, or in no orbital, as between the atoms. At the conduction-band bottom it is so large that the named shells are a poor description. Most metals' empty p shells aren't projected on, so their neighbours' counts and shares take in part of that weight."]}, "run_times": {"this_property": ["Our DFT code, r²SCAN+rVV10 single point with density of states (7 atoms, 5×5×5 k-mesh, 11×11×11 k-mesh for the density of states): 31 s on 16 vCPUs (Intel Xeon)."]}}